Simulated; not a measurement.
{"material": "amorphous SiO₂/largely crystalline HfO₂ with an oxide layer of 75% Zr and 25% Sr", "family": "dipole layers between amorphous silica and largely crystalline hafnia", "design": {"dopant": "Sr", "codopant": "Zr", "share": 75}, "added_cations_1e14_per_cm2": {"Sr": 1.81, "Zr": 5.44}, "method": "Learned potentials made this structure. NEP89 quenched the two films, and PET-MAD relaxed them, and then, with every mass set to 25 u, melted the middle of the stack at 5000 K, held it at 3200 K for 4.5 ps, cooled it to 1400 K in 9 ps and then to 100 K, and relaxed it. r²SCAN at 500 eV (PAW, Γ point, dipole correction) then relaxed it for up to 12 steps, towards 0.12 eV/Å. Atoms tagged 0 stayed where the potentials put them, and those tagged 2 moved as one body. The undoped stacks' and crystalline oxides' values were calculated beforehand in the DFT code, with the same PAW files. A threshold shift is the vacuum step of a blank, which is the same stack with a layer of HfO₂, less this stack's.", "check_against_measurements": "This method missed its check: for six elements, differences between mean shifts were 0.32 V off, where 0.25 was allowed and predicting no change gives 0.44. That supports a large change's direction, and not its size. The other quantities are unchecked. Measured with Sr alone, in other stacks: the most negative of five caps of unknown dose (Kirsch et al., Applied Physics Letters, 2008), whose shifts were 0.25 to 0.6 V in size (Sivasubramani et al., VLSI Symposium 2007). No measured shift was compared for Zr.", "limits": "There is no silicon channel, gate metal or fixed charge, and the layer was put at the interface by hand. The potentials have no explicit long-range electrostatics. PET-MAD's energies favour large dipoles more than r²SCAN's do, so it probably exaggerates differences between layers. The slab's free faces can set its gap. The melt's height is fixed by an assumed volume for each oxide, which the added thickness mostly repeats.", "note": "This is one small glass. Its step scatters from glass to glass by 0.6 to 1.2 V, depending on the layer, so only the mean of many is a prediction. A state's shares are as the DFT code divides it among the atoms, and another division would give other shares.", "zero_of_the_shifts": "The blank only adds HfO₂ to HfO₂, which should shift nothing, yet its vacuum step lies 0.26 ± 0.05 V from that of the stack with no layer, for an unknown cause. So the zero of these shifts is unsure by about that much, and those from the blank were mostly more negative than the measured ones.", "threshold_shift_of_all_cells_V": {"mean": -0.429, "standard_error": 0.064, "cells": 127, "mean_from_the_stack_with_no_layer": -0.161}, "r2SCAN": {"vacuum_step_hafnia_less_silica_eV": -1.123, "slab_gap_eV": 4.113, "highest_filled_state_shares": {"O": 0.96, "Si": 0.0, "Hf": 0.04, "Zr": 0.0, "Sr": 0.0}, "lowest_empty_state_shares": {"O": 0.39, "Si": 0.0, "Hf": 0.6, "Zr": 0.01, "Sr": 0.0}, "threshold_shift_V": -0.167, "largest_force_left_eV_per_angstrom": 0.088, "dopants": {"Sr": {"effective_coordination_number": 6.52, "oxygen_bond_angstrom": 2.63, "share_of_its_oxygens_on_Si": 0.33, "share_of_its_oxygens_on_Hf": 0.75}, "Zr": {"effective_coordination_number": 4.84, "oxygen_bond_angstrom": 2.066, "share_of_its_oxygens_on_Si": 0.31, "share_of_its_oxygens_on_Hf": 0.65}}, "Si_O_Si_bridges": 44, "oxygens_on_one_Si": 8, "O_O_bonds": 0}, "structure_from_the_learned_potentials": {"cell_angstrom": [10.5, 10.5, 29.0], "elements": "O Si O Si O O O Si Si Si Si O O O O O O O Si O O O O O O O O Si Si O O O Si Si Si Si O O O O O Si O Si Si O O Si O O O Si Si Si O O Si O O O O O O O O O O Si Si O O Si O O O Hf Hf O O O O Hf Hf O O Hf O O O Hf Hf O Hf O O O O O O Hf Hf Hf O Hf Hf O O O O O O O O O Hf Hf Hf O O O O Hf Hf O O O Hf O O Hf O Hf Hf O Hf O O O O Hf O O O O Zr Zr O O Sr O O O O Sr Zr O O O O O O Zr Zr O O Zr", "tags": "0001110010001000011100110010001011000011000011100001111111001111101111101221112211222212211111211122221112111111111222212222221111212121221222221111111111111111111111", "positions_angstrom": [[5.39, 8.342, 5.832], [2.246, 3.444, 5.915], [2.34, 6.485, 7.9], [2.472, 9.112, 11.437], [9.201, 5.171, 10.743], [6.076, 9.541, 12.809], [1.194, 2.421, 5.198], [0.856, 8.887, 6.414], [7.913, 4.436, 10.068], [4.861, 2.137, 6.53], [2.404, 6.354, 6.27], [0.125, 1.775, 7.523], [9.718, 8.862, 10.394], [1.341, 10.381, 5.976], [5.27, 7.155, 8.147], [6.27, 3.005, 6.542], [5.158, 4.375, 8.39], [3.636, 3.659, 10.303], [1.596, 1.35, 11.256], [5.535, 6.939, 12.47], [3.773, 2.955, 5.623], [7.704, 4.504, 8.426], [8.098, 0.212, 14.216], [1.074, 9.128, 12.251], [3.962, 6.274, 5.902], [1.108, 8.76, 8.011], [2.387, 8.111, 10.158], [6.443, 4.4, 7.395], [5.823, 9.786, 6.445], [7.312, 9.922, 5.856], [7.75, 0.234, 10.346], [1.628, 7.661, 5.675], [6.657, 5.791, 12.449], [7.123, 1.66, 10.806], [0.986, 2.712, 8.503], [5.941, 8.342, 9.003], [6.418, 5.698, 6.403], [5.719, 9.681, 8.074], [2.702, 0.158, 11.1], [9.2, 8.862, 12.92], [4.353, 1.982, 8.081], [0.433, 1.247, 6.019], [5.031, 0.62, 5.972], [8.786, 10.09, 6.409], [10.252, 8.216, 11.864], [5.263, 8.582, 10.442], [3.611, 8.577, 12.445], [1.553, 7.498, 8.913], [9.752, 8.802, 6.146], [9.444, 0.815, 5.557], [1.853, 4.984, 5.58], [2.732, 3.935, 11.612], [0.207, 5.133, 10.178], [5.184, 8.437, 12.056], [0.175, 1.037, 11.923], [1.388, 4.742, 11.193], [6.651, 0.388, 13.533], [5.794, 2.204, 10.078], [0.121, 3.906, 9.15], [8.699, 10.322, 8.024], [7.544, 8.257, 9.232], [6.738, 5.2, 10.905], [6.238, 4.539, 13.392], [0.382, 6.576, 9.497], [1.531, 1.856, 9.727], [2.088, 3.343, 7.514], [0.303, 6.791, 12.415], [8.51, 9.56, 9.493], [4.696, 3.059, 9.249], [8.153, 2.894, 10.568], [6.8, 1.54, 12.385], [5.295, 6.881, 6.545], [6.033, 0.583, 20.207], [7.626, 0.57, 23.798], [7.298, 9.32, 21.985], [3.111, 9.177, 19.626], [10.143, 4.932, 16.835], [4.836, 9.08, 18.704], [10.066, 0.575, 23.747], [4.769, 9.326, 21.789], [7.004, 9.513, 17.512], [4.637, 4.378, 14.636], [0.935, 4.07, 22.274], [2.375, 4.069, 23.8], [4.816, 7.575, 23.747], [8.771, 5.82, 23.374], [2.311, 1.212, 16.88], [7.626, 4.07, 23.802], [2.048, 2.32, 21.986], [9.814, 6.425, 19.593], [4.942, 6.163, 19.608], [10.067, 9.383, 15.504], [5.527, 8.311, 16.821], [3.204, 3.303, 19.075], [2.376, 0.569, 23.8], [0.721, 7.83, 20.226], [3.597, 5.944, 15.063], [3.282, 0.768, 19.562], [7.298, 2.321, 21.986], [3.52, 5.819, 23.375], [3.521, 9.318, 23.374], [6.185, 4.072, 22.275], [3.329, 7.198, 19.812], [10.291, 9.563, 19.474], [9.309, 2.013, 19.736], [2.048, 9.32, 21.985], [5.774, 4.202, 19.768], [1.582, 0.393, 14.608], [8.563, 0.1, 19.934], [0.337, 3.387, 19.718], [2.286, 2.491, 12.205], [3.946, 9.514, 16.152], [1.589, 9.287, 18.209], [5.745, 4.092, 16.212], [4.776, 2.168, 19.557], [0.934, 0.57, 22.274], [8.772, 2.321, 23.375], [10.066, 4.075, 23.744], [10.02, 2.327, 21.79], [0.816, 0.654, 20.253], [7.626, 7.57, 23.799], [0.936, 7.57, 22.272], [8.771, 9.32, 23.374], [2.375, 7.569, 23.798], [10.02, 9.329, 21.788], [10.019, 5.829, 21.788], [1.683, 2.094, 18.749], [8.815, 8.123, 19.25], [8.492, 3.771, 16.315], [6.907, 9.389, 19.493], [2.048, 5.819, 21.985], [1.436, 2.458, 15.353], [6.185, 7.57, 22.274], [0.878, 3.29, 17.073], [6.185, 0.57, 22.273], [8.59, 5.392, 18.338], [7.298, 5.819, 21.988], [10.067, 7.575, 23.744], [5.325, 1.736, 17.652], [3.521, 2.319, 23.376], [4.77, 2.326, 21.791], [4.816, 4.074, 23.746], [4.816, 0.572, 23.746], [4.769, 5.829, 21.79], [1.613, 9.433, 16.076], [1.888, 6.134, 14.001], [0.934, 4.535, 14.785], [0.53, 6.117, 18.139], [8.252, 1.115, 16.557], [10.074, 2.022, 14.626], [5.615, 6.473, 17.746], [3.314, 4.811, 12.824], [5.7, 0.907, 14.726], [8.915, 4.155, 13.854], [8.602, 7.791, 14.632], [9.515, 6.271, 15.454], [10.155, 1.012, 18.166], [7.782, 2.641, 18.688], [6.799, 7.925, 15.343], [1.705, 7.759, 15.088], [8.005, 6.386, 13.113], [7.023, 4.243, 17.712], [4.288, 1.089, 16.149], [3.478, 2.727, 15.014], [6.288, 7.515, 20.221], [10.187, 0.185, 13.729]]}, "structure_after_r2SCAN": {"cell_angstrom": [10.5, 10.5, 29.0], "elements": "O Si O Si O O O Si Si Si Si O O O O O O O Si O O O O O O O O Si Si O O O Si Si Si Si O O O O O Si O Si Si O O Si O O O Si Si Si O O Si O O O O O O O O O O Si Si O O Si O O O Hf Hf O O O O Hf Hf O O Hf O O O Hf Hf O Hf O O O O O O Hf Hf Hf O Hf Hf O O O O O O O O O Hf Hf Hf O O O O Hf Hf O O O Hf O O Hf O Hf Hf O Hf O O O O Hf O O O O Zr Zr O O Sr O O O O Sr Zr O O O O O O Zr Zr O O Zr", "tags": "0001110010001000011100110010001011000011000011100001111111001111101111101221112211222212211111211122221112111111111222212222221111212121221222221111111111111111111111", "positions_angstrom": [[5.39, 8.342, 5.832], [2.246, 3.444, 5.915], [2.34, 6.485, 7.9], [2.385, 9.118, 11.455], [9.172, 5.189, 10.714], [5.958, 9.552, 12.722], [1.194, 2.421, 5.198], [0.856, 8.887, 6.414], [7.895, 4.436, 10.058], [4.861, 2.137, 6.53], [2.404, 6.354, 6.27], [0.125, 1.775, 7.523], [9.741, 8.87, 10.306], [1.341, 10.381, 5.976], [5.27, 7.155, 8.147], [6.27, 3.005, 6.542], [5.158, 4.375, 8.39], [3.624, 3.615, 10.295], [1.51, 1.339, 11.226], [5.409, 6.912, 12.375], [3.773, 2.955, 5.623], [7.704, 4.504, 8.426], [7.948, 0.002, 14.218], [0.978, 9.128, 12.243], [3.962, 6.274, 5.902], [1.108, 8.76, 8.011], [2.335, 8.103, 10.184], [6.443, 4.4, 7.395], [5.823, 9.786, 6.445], [7.312, 9.922, 5.856], [7.741, 0.233, 10.325], [1.628, 7.661, 5.675], [6.549, 5.787, 12.383], [7.141, 1.661, 10.794], [0.986, 2.712, 8.503], [5.941, 8.342, 9.003], [6.418, 5.698, 6.403], [5.719, 9.681, 8.074], [2.638, 0.162, 11.132], [9.073, 8.835, 12.772], [4.353, 1.982, 8.081], [0.433, 1.247, 6.019], [5.031, 0.62, 5.972], [8.786, 10.09, 6.409], [10.186, 8.207, 11.784], [5.19, 8.589, 10.397], [3.526, 8.57, 12.444], [1.553, 7.498, 8.913], [9.752, 8.802, 6.146], [9.444, 0.815, 5.557], [1.853, 4.984, 5.58], [2.673, 3.929, 11.56], [0.176, 5.166, 10.144], [5.081, 8.423, 12.002], [0.056, 1.017, 11.799], [1.397, 4.806, 11.115], [6.564, 0.352, 13.48], [5.8, 2.202, 10.084], [0.121, 3.906, 9.15], [8.699, 10.322, 8.024], [7.533, 8.254, 9.253], [6.686, 5.174, 10.852], [6.126, 4.538, 13.324], [0.336, 6.582, 9.412], [1.548, 1.834, 9.694], [2.088, 3.343, 7.514], [0.243, 6.778, 12.275], [8.502, 9.564, 9.476], [4.703, 3.051, 9.248], [8.16, 2.904, 10.569], [6.873, 1.527, 12.384], [5.295, 6.881, 6.545], [5.773, 0.575, 19.981], [7.342, 0.594, 23.568], [7.014, 9.344, 21.754], [2.901, 9.202, 19.446], [9.95, 4.94, 16.668], [4.582, 9.064, 18.459], [9.782, 0.599, 23.517], [4.485, 9.351, 21.558], [6.761, 9.487, 17.281], [4.482, 4.369, 14.53], [0.651, 4.094, 22.043], [2.091, 4.093, 23.57], [4.532, 7.599, 23.516], [8.487, 5.844, 23.143], [2.108, 1.196, 16.692], [7.342, 4.094, 23.572], [1.764, 2.344, 21.756], [9.616, 6.451, 19.385], [4.655, 6.177, 19.392], [9.968, 9.34, 15.344], [5.299, 8.27, 16.595], [2.984, 3.319, 18.814], [2.092, 0.593, 23.569], [0.465, 7.879, 20.001], [3.448, 5.919, 15.014], [3.026, 0.799, 19.394], [7.014, 2.346, 21.756], [3.236, 5.844, 23.144], [3.237, 9.343, 23.143], [5.901, 4.096, 22.045], [3.063, 7.228, 19.646], [10.03, 9.588, 19.224], [9.071, 2.034, 19.525], [1.764, 9.344, 21.755], [5.52, 4.226, 19.578], [1.426, 0.409, 14.425], [8.303, 0.122, 19.669], [0.099, 3.422, 19.504], [2.138, 2.521, 12.17], [3.752, 9.514, 15.905], [1.383, 9.317, 18.014], [5.546, 4.0, 16.108], [4.538, 2.181, 19.345], [0.65, 0.594, 22.044], [8.488, 2.345, 23.145], [9.782, 4.1, 23.514], [9.736, 2.351, 21.559], [0.525, 0.69, 20.025], [7.342, 7.594, 23.569], [0.651, 7.594, 22.041], [8.487, 9.344, 23.144], [2.091, 7.593, 23.568], [9.735, 9.354, 21.558], [9.735, 5.853, 21.558], [1.454, 2.112, 18.543], [8.581, 8.142, 19.002], [8.292, 3.814, 16.154], [6.665, 9.386, 19.262], [1.764, 5.843, 21.755], [1.248, 2.468, 15.163], [5.901, 7.594, 22.044], [0.697, 3.301, 16.877], [5.9, 0.594, 22.043], [8.393, 5.45, 18.151], [7.014, 5.844, 21.757], [9.782, 7.599, 23.514], [5.114, 1.66, 17.481], [3.236, 2.343, 23.145], [4.486, 2.35, 21.561], [4.532, 4.098, 23.516], [4.532, 0.596, 23.516], [4.485, 5.853, 21.56], [1.48, 9.444, 15.919], [1.757, 6.129, 13.896], [0.756, 4.513, 14.595], [0.36, 6.1, 17.974], [7.922, 1.196, 16.42], [9.871, 2.005, 14.456], [5.416, 6.438, 17.55], [3.26, 4.813, 12.752], [5.605, 0.962, 14.615], [8.778, 4.137, 13.694], [8.434, 7.84, 14.519], [9.384, 6.324, 15.314], [9.908, 1.068, 17.93], [7.53, 2.707, 18.535], [6.583, 7.852, 15.149], [1.578, 7.75, 14.932], [7.895, 6.405, 13.004], [6.808, 4.328, 17.574], [4.091, 1.088, 15.961], [3.3, 2.73, 14.862], [6.011, 7.526, 19.998], [10.037, 0.16, 13.619]]}, "run_times": ["melt and quench of 2 cells with the learned potential PET-MAD, 64 runs (166 atoms): 2,000 to 5,212 s each on 4 vCPUs (AMD EPYC, Intel Xeon).", "r²SCAN relaxation, 128 runs (166 atoms): 101 to 847 s each on 16 vCPUs (AMD EPYC, Intel Xeon).", "HSE06 single point, 4 runs (166 atoms): 490 to 643 s each on 16 vCPUs (AMD EPYC)."]}